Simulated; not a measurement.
{"formula": "Tl2FeCrF6", "space_group": "I4/mmm", "property": "electric field gradients and quadrupole couplings", "method": {"name": "r²SCAN+U (U = 2.5 eV on Fe and 1 eV on Cr)", "program": "dft", "known_error": "In our tests on 74 crystals, none a known magnet or with a U, 83 quadrupole couplings lay typically 10% from the measured ones, but small ones can be far off, and in four salts with nearly degenerate d orbitals Fe's Mössbauer splittings were mostly 1.6 to 3 times too large."}, "notes": ["The gradients are for atoms at rest. Vzz is the tensor's principal value of largest size. A coupling is the size of eQVzz/h, for the isotope's tabulated quadrupole moment Q (Stone, IAEA, INDC(NDS)-0833, 2021). A site's number counts its element's sites in the structure's order.", "Spin–orbit coupling is left out, which can move the gradients at and beside Tl. In our tests it moved some heavy elements' by next to nothing, and Bi's in Bi₂Se₃ by over half.", "We haven't compared a gradient at Tl with measurement, so the known error doesn't cover it.", "The gradients are those of the magnetic state, whose order, uneven filling of the orbitals or slight distortion can give a site a gradient or an asymmetry that the structure's symmetry forbids. Where it makes a site's atoms differ, the largest is given. An NQR line leaves out the hyperfine field of that order, which would split it.", "The remaining notes are on the crystal's structure and ground state.", "In our tests on five chlorides and bromides, the gap in r²SCAN with a U was up to 1.5 eV too narrow. We have tested no fluoride, whose gap may be several eV too narrow.", "With spin–orbit coupling a gap in r²SCAN+U is usually too narrow, so it needn't be nearer the real one than the gap without.", "r²SCAN+U can choose the wrong magnetic order, or give one to a crystal that really has none."], "caution": "The crystal's structure or ground state is in some doubt; see the notes after the results.", "structure": {"cell": {"a": 5.841, "c": 8.855}, "sites": [["Tl", "4d", 0, 0.5, 0.25], ["Fe", "2a", 0, 0, 0], ["Cr", "2b", 0, 0, 0.5], ["F", "4e", 0, 0, 0.2233], ["F", "8h", 0.2593, 0.2593, 0]], "relaxed_in": "r²SCAN+U (U = 2.5 eV on Fe and 1 eV on Cr)", "starting_structure": "a calculated one from the Alexandria database"}, "values": {"sites": {"Tl": {"Vzz_1e21_V_per_m2": 1.9, "asymmetry": 0.0}, "Fe": {"Vzz_1e21_V_per_m2": 14.7, "asymmetry": 0.0}, "Cr": {"Vzz_1e21_V_per_m2": -3.62, "asymmetry": 0.0, "Vzz_axis": "along c", "isotope": "53Cr", "quadrupole_coupling_size_MHz": 13.1, "highest_NQR_line_MHz": 6.56}, "F1": {"Vzz_1e21_V_per_m2": 5.26, "asymmetry": 0.0}, "F2": {"Vzz_1e21_V_per_m2": 7.99, "asymmetry": 0.19}}}, "ground_state": {"method": "r²SCAN+U", "program": "dft", "energy_above_hull_meV_per_atom": 38, "magnetic_order": "antiferromagnetic"}, "notes_on_the_results": {"notes": ["By Löwdin's projections, Cr's d orbitals hold 4.41 electrons, and dxy + dx²−y² − (dxz + dyz)/2 − dz² is −0.67, with z along the axis of Vzz. These counts move charge from anions to cations, so they compare only between sites with like neighbours, and to about 0.03 electron. A positive imbalance makes Vzz more positive, but uneven p orbitals, which aren't counted, often outweigh it.", "The remaining notes are on the crystal's structure and ground state.", "The lowest calculated mixture of competing phases rests on the fitted energy of Fe, with which that metal's compounds are usually off by 0.1 eV for each of its atoms, and seldom by over 0.3. Alloys and other metal-rich compounds of Fe are left out in r²SCAN+U, and one of them might lower the mixture.", "The electrons with a U may settle in several states, and this is the lowest that a search found in this cell."]}, "run_times": {"this_property": ["r²SCAN+U single point with electric field gradients (20 atoms, 150 k-points, spin-polarised): 22 s on 16 vCPUs (AMD EPYC).", "r²SCAN+U single point (20 atoms, 150 k-points, spin-polarised): 27 s on 16 vCPUs (AMD EPYC).", "Together these used 13 vCPU-minutes."]}}